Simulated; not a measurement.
{"formula": "KAlH4P4O14", "space_group": "P-1", "property": "orbital make-up of the electronic states", "method": {"name": "r²SCAN+rVV10, with Löwdin's projections of the states", "program": "our DFT code", "known_error": "In our tests on 61 crystals, our DFT code and VASP agreed within 0.05 eV on a centre and 1 point on a share nine times in ten, but another choice of orbitals often changes a share by 10 to 60% of itself, and typically moves a centre by 0.1 eV, or by 0.3 for an early metal's d and 0.7 for a metal's p."}, "notes": ["Our DFT code projects the states on free atoms' orbitals, made orthogonal by Löwdin's method, and our own script averages over energy, so counts and shares are approximate.", "A shell's centre is the mean energy of the middle 80% of its filled states, over all its element's atoms, and its marks are the means around their 10% and 90% points. Its count includes its share of the bonds, so a formally empty shell has one too.", "What a shell has below the lowest energy that is counted, as in the 2s bands of N, O and F, is left out, so its count can be short.", "Energies are from the valence-band top, and states are counted down to −12 eV, or −17 for K 3p. A shell may have gaps between its marks, so its centre is a mean and needn't be a level. Weight in a distant band can pull a mark far out, and the centre too.", "The shares of the highest filled and the lowest empty state are means over any states that are degenerate with them. Those within 0.3 eV can differ, since a flatter band nearby can outweigh that state.", "The remaining notes are on the crystal's structure and ground state.", "The gap in r²SCAN+rVV10 is typically 20 to 30% too narrow, by our tests."], "caution": "Some of these results are doubtful; see the notes after them.", "structure": {"cell": {"a": 4.849, "b": 7.377, "c": 7.648, "alpha": 82.54, "beta": 84.25, "gamma": 74.63}, "sites": [["K", "1a", 0, 0, 0], ["Al", "1c", 0, 0.5, 0], ["H", "2i", 0.1224, 0.7878, 0.4156], ["H", "2i", 0.3093, 0.9965, 0.616], ["P", "2i", 0.3156, 0.2368, 0.3175], ["P", "2i", 0.4214, 0.6085, 0.2294], ["O", "2i", 0.1667, 0.2779, 0.1478], ["O", "2i", 0.1638, 0.1614, 0.4794], ["O", "2i", 0.2483, 0.629, 0.0709], ["O", "2i", 0.2644, 0.4111, 0.8129], ["O", "2i", 0.3054, 0.7807, 0.3364], ["O", "2i", 0.3696, 0.4319, 0.3606], ["O", "2i", 0.3817, 0.8982, 0.7174]], "relaxed_in": "r²SCAN+rVV10", "starting_structure": "a calculated one from the Materials Project"}, "values": {"filled_shells": {"K 3p": {"electrons_per_atom": 6.0, "centre_eV": -10.5, "lower_mark_eV": -10.6, "upper_mark_eV": -10.3}, "Al 3p": {"electrons_per_atom": 0.8, "centre_eV": -5.17, "lower_mark_eV": -7.6, "upper_mark_eV": -2.4}, "H 1s": {"electrons_per_atom": 0.4, "centre_eV": -7.49, "lower_mark_eV": -9.5, "upper_mark_eV": -4.1}, "P 3p": {"electrons_per_atom": 1.1, "centre_eV": -5.45, "lower_mark_eV": -8.7, "upper_mark_eV": -2.1}, "O 2p": {"electrons_per_atom": 5.0, "centre_eV": -2.88, "lower_mark_eV": -7.4, "upper_mark_eV": -0.5}}, "shares_within_0.3_eV_of_the_valence_band_top_percent": {"O 2p": 98, "P 3p": 1, "the rest": 2}, "shares_within_0.3_eV_of_the_conduction_band_bottom_percent": {"H 1s": 8, "O 2p": 3, "P 3p": 1, "Al 3p": 1, "the rest": 88}, "shares_of_the_highest_filled_state_percent": {"O 2p": 98, "P 3p": 1, "the rest": 1}, "shares_of_the_lowest_empty_state_percent": {"H 1s": 8, "O 2p": 2, "P 3p": 1, "the rest": 90}}, "ground_state": {"method": "r²SCAN+rVV10", "program": "our DFT code", "energy_above_hull_meV_per_atom": 0, "magnetic_order": "none"}, "notes_on_the_results": {"notes": ["The highest energy at which K 3p holds most of the states is −10.36 eV, with no empty range between that and the next filled states.", "The rest of the states lies in shells that aren't named, such as most elements' outer s, or in no orbital, as between the atoms. At the conduction-band bottom it is so large that the named shells are a poor description. Most metals' empty p shells aren't projected on, so their neighbours' counts and shares take in part of that weight."]}, "run_times": {"this_property": ["Our DFT code, r²SCAN+rVV10 single point with density of states (24 atoms, 96 k-points, 768-point k-mesh for the density of states): 63 s on 16 vCPUs (AMD EPYC)."]}}